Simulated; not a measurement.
{"formula": "Be2As2O7", "space_group": "C2/c", "property": "relaxed structure and formation energy", "method": {"name": "r²SCAN", "program": "dft", "known_error": "On oxides and halides in our tests, it missed measured formation enthalpies by 0.07 eV per atom and volumes by 1% on average. Its competing phases and elements may have used any of our builds. Put on one zero, their energies agreed within 0.13 meV per atom in nine of ten, but about one magnetic run in fifty ended in another state."}, "notes": ["A learned potential took the relaxation's first steps, and DFT finished it. No distortion of lower symmetry was looked for, except any that an order of spins or orbitals brings, so the crystal may be unstable against one.", "The hull is built from a list of measured and predicted phases of these elements, in the same method. Most of those were relaxed by a learned potential and then loosely by DFT, which in a few left the potential's cell as it was.", "A label such as O1 counts that element's sites, in the structure's order.", "The formation energy is relative to hcp Be, black As (not its usual form) and O₂ molecules.", "The gap in r²SCAN is typically 20 to 30% too narrow, by our tests."], "structure": {"cell": {"a": 7.019, "b": 7.908, "c": 9.22, "beta": 110.36}, "sites": [["Be", "8f", 0.1344, 0.144, 0.439], ["As", "8f", 0.2322, 0.195, 0.7937], ["O", "4e", 0, 0.6999, 0.25], ["O", "8f", 0.0983, 0.177, 0.0864], ["O", "8f", 0.2181, 0.0066, 0.8643], ["O", "8f", 0.2238, 0.3194, 0.3764]], "relaxed_in": "r²SCAN", "before_relaxation": {"source": "a calculated one from the Alexandria database", "space_group": "C2/c", "cell": {"a": 7.138, "b": 8.028, "c": 9.356, "beta": 110.26}, "sites": [["Be", "8f", 0.1331, 0.1465, 0.4369], ["As", "8f", 0.2312, 0.1932, 0.7929], ["O", "4e", 0, 0.6985, 0.25], ["O", "8f", 0.0974, 0.1795, 0.0873], ["O", "8f", 0.2163, 0.0045, 0.8638], ["O", "8f", 0.2255, 0.3201, 0.3788]]}}, "values": {"formation_energy_eV_per_atom": -1.859, "energy_above_hull_meV_per_atom": 41, "cohesive_energy_eV_per_atom": 4.88, "band_gap_eV": 4.58, "gap_is_direct": false, "least_direct_gap_eV": 4.61, "density_g_per_cm3": 3.87, "volume_Å3_per_atom": 10.91, "magnetic_order": "none", "dimensions_of_bonding": 3, "is_polar": false, "nearest_neighbours_Å": {"Be–O": 1.59, "As–O": 1.64}, "neighbours": {"Be": "4 O (2 at 1.59, 1 at 1.67 and 1 at 1.70 Å) [BeO₄, with angles of 93 to 125°]", "As": "4 O at 1.64 to 1.75 Å [AsO₄ tetrahedron, angles 105 to 115°]", "O1": "2 As at 1.75 Å (123° apart)", "O2": "1 Be at 1.59 Å and 1 As at 1.66 Å", "O3": "1 Be at 1.59 Å and 1 As at 1.64 Å", "O4": "2 Be at 1.67 and 1.70 Å and 1 As at 1.71 Å"}, "shortest_distances_of_other_pairs_Å": {"Be–Be": 2.33}, "lowest_mixture_of_other_formulas": [{"formula": "Be3(AsO4)2", "space_group": "C2/c", "share_of_atoms": 0.788, "formation_energy_eV_per_atom": -2.086, "structure_is_by_analogy": true}, {"formula": "As2O5", "space_group": "P2_12_12_1", "share_of_atoms": 0.212, "formation_energy_eV_per_atom": -1.209, "structure_is_from": "the Materials Project"}], "energy_above_that_mixture_meV_per_atom": 41}, "notes_on_the_results": {"notes": ["Through its 4 O, Be shares an edge with 1 Be, and corners with 4 As. Through its 4 O, As shares corners with 4 Be and 1 As (As–O–As 123°).", "Learned potentials relaxed some other structures of this formula and put them higher, and DFT didn't calculate them. The nearest is in space group C2/m, and is estimated to lie about 130 meV per atom higher.", "The relaxed crystal is itself among the listed phases, one built by analogy.", "No moments survive from a start with parallel spins.", "The band gap is indirect, from a point near k = (0, 1, 0.33) to Γ. The least direct gap lies at Γ. Here k is in the reciprocal axes of the conventional cell."]}, "run_times": {"relaxation_and_ground_state": ["The learned potential PET-MAD, first guess at the structure, which DFT may not use (22 atoms): 13 s on 4 vCPUs (Intel Xeon).", "r²SCAN single point (22 atoms, 45 k-points, spin-polarised): 28 s on 4 vCPUs (Intel Xeon).", "r²SCAN single point (22 atoms, 180 k-points): 4 s on 16 vCPUs (AMD EPYC).", "r²SCAN relaxation (22 atoms, 45 k-points, 6 steps): 12 s on 16 vCPUs (Intel Xeon).", "r²SCAN single point with band energies, 2 runs (22 atoms, 45 k-points): 7 s (bands at 29 k-points) and 15 s (bands at 105 k-points) on 16 vCPUs (Intel Xeon).", "Together these used 13 vCPU-minutes."]}}